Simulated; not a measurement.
{"formula": "Y2Rh5Sb2", "space_group": "P4/mmm", "property": "Mössbauer parameters", "of": {"nucleus": "121Sb"}, "method": {"name": "r²SCAN", "program": "dft", "known_error": "In our tests its isomer shifts missed 16 measured ones by 0.5 mm/s on average, and its quadrupole couplings missed 83 measured ones of various elements, three of them Sb's, by 10% in the median."}, "notes": ["The parameters are for atoms at rest. Velocities are for the γ ray of 37.13 keV. The coupling is eQVzz, for the ground level's tabulated quadrupole moment Q of −543 mb (Stone, IAEA, INDC(NDS)-0833, 2021).", "The isomer shift is against InSb, from the density at the nucleus by a straight line that is fitted to the measured shifts of 16 sites. In our tests that line put InSb itself at +0.47 mm/s, and not at zero. How well it ranks similar crystals hasn't been tested.", "Spin–orbit coupling is left out, which can move the gradients at and beside Sb. In our tests it moved some heavy elements' by next to nothing, and Bi's in Bi₂Se₃ by over half."], "structure": {"cell": {"a": 4.337, "c": 9.104}, "sites": [["Y", "1a", 0, 0, 0], ["Y", "1b", 0, 0, 0.5], ["Rh", "1c", 0.5, 0.5, 0], ["Rh", "4i", 0, 0.5, 0.2096], ["Sb", "2h", 0.5, 0.5, 0.3457]], "relaxed_in": "r²SCAN", "starting_structure": "a guess, made by putting other elements into a known structure and scaling its cell"}, "values": {"sites": {"Sb": {"isomer_shift_mm_per_s": 2.19, "quadrupole_coupling_mm_per_s": -8.33, "Vzz_1e21_V_per_m2": 19.0, "asymmetry": 0, "Vzz_axis": "along c"}}}, "ground_state": {"method": "r²SCAN", "program": "dft", "energy_above_hull_meV_per_atom": 173, "magnetic_order": "none"}, "notes_on_the_results": {"notes": ["By Löwdin's projections, Sb's valence shell holds 1.46 s and 3.45 p electrons, of which the p orbital along the axis of Vzz holds 1.03 electrons, and the two across it 1.21 each on average. These counts move charge from anions to cations, so they compare only between sites with like neighbours, and to about 0.03 electron. In our tests an imbalance of under 0.2 electron followed the gradient poorly. In a few test crystals an s electron was worth about −19 mm/s of shift, and a p electron +1."]}, "run_times": {"this_property": ["r²SCAN single point with electric field gradients (9 atoms, 2,352 k-points): 15 s on 16 vCPUs (AMD EPYC).", "r²SCAN single point with electric field gradients (9 atoms, 1,152 k-points): 23 s on 4 vCPUs (AMD EPYC).", "r²SCAN single point (9 atoms, 512 k-points): 19 s on 4 vCPUs (AMD EPYC).", "Together these used 6.8 vCPU-minutes."]}}